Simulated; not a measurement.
{"formula": "Y2In2Al", "space_group": "C2/m", "property": "Bader charges", "method": {"name": "r²SCAN, with Bader's analysis of the density", "program": "our DFT code", "known_error": "In our tests on over 100 crystals, our DFT code's and VASP's mean charges of an element differed by 0.01 e in the median, and by about 0.3 e at most, in perchlorates, where our DFT code's match a calculation with all the electrons."}, "notes": ["Sites are numbered by element in the order of the structure's list, and are given only where an element's atoms differ by 0.05 e or more.", "A Bader charge is not an oxidation state: in a salt it's usually smaller, and in an alloy it also counts how the atoms share the space.", "Our own script averages the atoms' charges, and gives any maximum of the density on a bond between two like atoms of a non-metal or metalloid to those atoms.", "Electrons between the atoms, as in an electride, count as an atom's unless the density has a maximum there."], "structure": {"cell": {"a": 11.248, "b": 4.577, "c": 10.908, "beta": 116.14}, "sites": [["Y", "4i", -0.0013, 0, 0.175], ["Y", "4i", 0.1807, 0, 0.603], ["In", "4i", 0.352, 0, 0.9405], ["In", "4i", 0.4646, 0, 0.6129], ["Al", "4i", 0.2858, 0, 0.175]], "relaxed_in": "r²SCAN", "starting_structure": "a calculated one from the Alexandria database"}, "values": {"mean_charges_e": {"Y": 1.52, "In": -1.45, "Al": -0.14}, "charges_of_unlike_sites_e": {"In1": -1.23, "In2": -1.67}, "mean_basin_volumes_Å3": {"Y": 18.5, "In": 33.6, "Al": 21.7}}, "ground_state": {"method": "r²SCAN", "program": "our DFT code", "energy_above_hull_meV_per_atom": 42, "magnetic_order": "none"}, "run_times": {"this_property": ["Our DFT code, r²SCAN single point with Bader charges (10 atoms, 450 k-points): 10 s on 16 vCPUs (Intel Xeon)."]}}